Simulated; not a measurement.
{"formula": "AgIn2GaSn", "space_group": "P4/nmm", "property": "plasma frequency and Fermi velocity", "method": {"name": "r²SCAN", "program": "The DFT code and BoltzTraP2 26.3.1", "known_error": "In our tests on 28 metals, its plasma frequencies missed the measured ones by 13% in the median and were mostly too high, most of all in the magnets Fe and FeSn, at 1.7 and 2.6 times the measured."}, "notes": ["BoltzTraP2 interpolated the bands from 1500 irreducible k-points. The sums over the Fermi surface are at 300 K, without spin–orbit coupling. The plasma frequency is Drude's, unscreened. All electrons are taken to have one mean free path λ, which isn't calculated. Correlations that make electrons heavier are left out.", "The remaining notes are on the crystal's structure and ground state.", "r²SCAN puts grey tin, the reference for Sn, about 0.1 eV per atom too far below white tin, the metal (against the real difference in Mehl et al., arXiv:2010.07168). So a metal's formation energy can be about 0.1 eV too high for each Sn atom, as our fit to measured intermetallics also finds, with a wide scatter. That changes its energy above the hull only where elemental Sn is a competing phase."], "values": {"plasma_frequency_eV": 7.07, "rms_fermi_velocity_1e5_m_per_s": 10.7, "resistivity_times_mean_free_path_1e-16_ohm_m2": 11.0, "lowest_plasma_frequency_eV": 5.23, "highest_plasma_frequency_eV": 7.84, "resistivity_times_mean_free_path_along_best_axis_1e-16_ohm_m2": 9.18, "resistivity_times_mean_free_path_along_worst_axis_1e-16_ohm_m2": 18.1}, "structure": {"origin_choice": 2, "cell": {"a": 3.934, "c": 14.995}, "sites": [["Ag", "2c", 0.25, 0.25, 0.4449], ["In", "2c", 0.25, 0.25, 0.2508], ["In", "2c", 0.25, 0.25, 0.6312], ["Ga", "2a", 0.75, 0.25, 0], ["Sn", "2c", 0.25, 0.25, 0.8459]], "relaxed_in": "r²SCAN", "starting_structure": "a calculated one from the Alexandria database"}, "ground_state": {"method": "r²SCAN", "program": "dft", "energy_above_hull_meV_per_atom": 137, "magnetic_order": "none"}, "notes_on_the_results": {"notes": ["The plasma frequency is 7.84 eV in the ab plane and 5.23 along c, with a root mean square of 7.07. On their own k-mesh, these sums have 0.39 states per eV and atom at the Fermi level.", "The resistivity times λ is 9.18 × 10⁻¹⁶ Ω m² in the ab plane and 18.1 along c, with a harmonic mean of 11.0."]}, "run_times": {"this_property": ["r²SCAN single point with band energies (10 atoms, 196 k-points, bands at 45 k-points): 25 s on 4 vCPUs (Intel Xeon).", "r²SCAN single point with band energies, 9 runs (10 atoms, 196 k-points): from 6 s (bands at 98 k-points) to 40 s (bands at 320 k-points) on 16 vCPUs, summing to 3.5 min.", "BoltzTraP2, band interpolation and Boltzmann transport, 5 runs (10 atoms, 11 bands): from 20 s (45 irreducible k-points) to 53 s (1,500 irreducible k-points) on 4 vCPUs (AMD EPYC), summing to 2.8 min.", "Together these used 70 vCPU-minutes."]}}